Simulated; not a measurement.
{"molecule": "ZrF2(OH)2", "what": "How difluorodihydroxozirconium ionises, takes up an electron and breaks into ions, in the gas", "formula": "H2F2O2Zr", "ligands": {"OH": "hydroxo"}, "about": "Each species is calculated as one molecule in vacuum, in its lowest form found. Molecules are chosen to fill series, and some have never been made.", "series": ["The ions of MF2(OH)2, in the gas", "The ions of Zr(OH)2X2, in the gas", "The ions of ZrF2X2, in the gas", "The ions of ZrFₙ(OH)2, in the gas", "The ions of ZrF₄₋ₙ(OH)ₙ, in the gas", "The ions of ZrF2(OH)ₙ, in the gas", "Ions by the loss of F from MF2(OH)2, in the gas", "Ions by the loss of X from Zr(OH)2X2, in the gas", "Ions by the loss of F from ZrF2X2, in the gas", "Ions by the loss of F from ZrF₄₋ₙ(OH)ₙ, in the gas", "Ions by the loss of F from ZrF2(OH)ₙ, in the gas", "Ions by the loss of OH from MF2(OH)2, in the gas", "Ions by the loss of OH from Zr(OH)2X2, in the gas", "Ions by the loss of X from ZrF2X2, in the gas", "Ions by the loss of OH from ZrFₙ(OH)2, in the gas", "Ions by the loss of OH from ZrF₄₋ₙ(OH)ₙ, in the gas"], "method": {"program": "PySCF 2.15.1, with density fitting. Our own code converges most of its orbitals, by direct minimisation, moves the atoms, and does some of its sums in a faster order.", "structures": "Relaxed in ωB97X-D3(BJ) and def2-TZVP (def2-SVP on C and H past 12 atoms), with core potentials beyond Kr, and with diffuse s and p functions for an anion. Differences of its forces gave the harmonic vibrations. Hirshfeld's charges and spins rest on spherical, spin-restricted Hartree–Fock atoms in their ground configurations, with fractional fillings.", "search": "A neutral's shapes, conformers and spins were searched with the learned potential OrbMol-v2, and then with DFT. Each ion was relaxed in its likely spins, first in def2-SVP, from the neutral's structure, from forms that the potential proposed and, with up to 8 atoms, from stretched and bent ones. It's the lowest form that any start reached, even if its bonds changed. Other isomers weren't searched for, and may lie lower.", "energies": "Differences of single points on those structures, with all electrons and scalar relativity (X2C), in x2c-TZVPPall with diffuse s, p and d functions (on H, x2c-TZVPall with a diffuse s). Each electronic state is the lowest found in ωB97X-D3(BJ), and the other methods start from it. Open shells are unrestricted, and so is a singlet where that was found to lower it. The main method is ωB97M-V, whose VV10 term is added after convergence, and B2GP-PLYP is a double hybrid. Each species has the spin that is lowest in ωB97M-V, unless all three other functionals put another lower. PBE0, and r²SCAN more so, tend to spread a hole or an extra electron too widely, which makes such ions too stable. An anion counts only if it holds its electron, in ωB97M-V and at its own structure, since the energy of one that doesn't depends on the basis.", "CCSD(T)": "On BHandHLYP's determinant of the same state, in x2c-QZVPPall with diffuse s to f functions (on H, x2c-TZVPPall with diffuse s and p). The empty orbitals are cut to the natural ones with fillings over about 10⁻⁴, and MP2 adds the rest. The valence is correlated, with the outer core of groups 1 to 12 and the filled d shell of groups 13 and 14. It isn't extrapolated to a complete basis.", "shared_terms": "Every method's value includes the same spin–orbit shift, from two-component X2C with Boettger's screening, in a split-valence basis, with 30% exact and 70% non-collinear Slater exchange, whose spin part is scaled where a transition metal's spin would otherwise change. In tests that scaling itself lowered a state by up to 0.14 eV (2% of an ionisation energy), and which states had it isn't recorded. The shift can also miss much of a degenerate level's lowering, which matters most in small radicals of heavy metals. Adiabatic values and thresholds are for 0 K, with the same unscaled zero-point energies. Vertical ones have none. An affinity is positive where the anion lies below the neutral.", "neutrals_whose_search_was_refined_in_PBE0-D3(BJ)_in_dft": ["ZrF2(OH)2", "ZrF(OH)2", "ZrF2(OH)", "OH"]}, "checks_against_measurements": ["On 24 measured vertical ionisation energies of transition metals' compounds (d⁰ and d¹⁰ halides and oxides, metallocenes and two carbonyls), ωB97M-V is off by a mean of 0.22 eV (2.3%), which passes the limit of 5% that was set beforehand, as do its trends. It had no case like this one, so this counts as unchecked.", "On 23 measured adiabatic ionisation energies of transition metals' compounds (small oxides, carbonyls, Cp compounds and three monofluorides), ωB97M-V is off by a mean of 0.22 eV (2.9%), which passes the limit of 5% that was set beforehand, as do its trends. It had no case like this one, so this counts as unchecked.", "On 36 measured adiabatic electron affinities of transition metals' compounds (mostly oxides and carbonyls, with only two halides), ωB97M-V is off by a mean of 0.20 eV (9.8%), which passes the limit of 12% that was set beforehand, as do its trends. It had no case like this one, so this counts as unchecked.", "On 14 measured vertical detachment energies (two thirds of them of metal halides' closed-shell anions), ωB97M-V is off by a mean of 0.13 eV (2.7%), but that is too few to judge. It gave no value for 1 more. Its mean signed error is -2.0%, and its largest is 0.22 eV. Its differences between related molecules are 17% off, and 5 of the 5 that are clearly not zero have the right sign. The other methods' mean errors are PBE0-D3(BJ) 11.1% on 14, r²SCAN-D4 15.0% on 14, B2GP-PLYP-D3(BJ) 5.4% on 14, CCSD(T) 1.2% on 14.", "On 16 measured thresholds of dissociative ionisation (of halomethanes, three hydrides and three carbonyls), ωB97M-V is off by a mean of 0.25 eV (2.1%), which passes the limit of 3% that was set beforehand, as do its trends. It had no case like this one, so this counts as unchecked.", "Vertical affinities and the other thresholds have no check of their own."], "check_of_the_search": "120 of these molecules, of up to 25 atoms, were drawn at random and calculated again from other starts, with twice the search. Of 63 main-group ones, 59 kept their ionisation energies and adiabatic affinity within 0.05 eV (about 0.5% of an ionisation energy), and in 1 a value changed by over 0.2 eV or only one search found the ion. Of 57 with a transition metal, 54 kept their ionisation energies and adiabatic affinity within 0.05 eV (about 0.5% of an ionisation energy), and in none a value changed by over 0.2 eV or only one search found the ion.", "check_in_a_second_code": "Psi4 1.11 repeated ωB97M-V's single points for 56 small molecules drawn at random, from its own first guess and with no search for the electronic state. Of 99 adiabatic ionisation energies and affinities, 88 agree within 0.02 eV (about 0.2% of an ionisation energy, or 1% of an affinity), and 9 differ by over 0.1 eV. In 8 of those Psi4's total energies are the higher, as they would be if it stopped in a higher state. The median difference is 0.3 meV. ", "ionisation": {"vertical_ionisation_energy": {"eV": {"ωB97M-V": 12.2, "PBE0-D3(BJ)": 11.79, "r²SCAN-D4": 11.46, "B2GP-PLYP-D3(BJ)": 12.19, "CCSD(T)": 12.31}, "agreement": "They agree on its sign, and span 0.85 eV (7% of ωB97M-V's).", "of_which_eV": {"spin–orbit": 0.0}}, "adiabatic_ionisation_energy": {"eV": {"ωB97M-V": 11.27, "PBE0-D3(BJ)": 11.14, "r²SCAN-D4": 11.05, "B2GP-PLYP-D3(BJ)": 11.31, "CCSD(T)": 11.36}, "agreement": "They agree on its sign, and span 0.31 eV (3% of ωB97M-V's).", "of_which_eV": {"zero-point": -0.02, "spin–orbit": 0.0}}, "the_ion's_relaxation_from_the_neutral's_structure_in_ωB97M-V_eV": -0.91, "the_orbital_that_is_emptied_in_ωB97M-V": {"percent_on": {"O 2p": 95}, "rms_radius_Å": 1.8, "without_that_electron_it_is_a": "doublet"}}, "attachment": {"adiabatic_electron_affinity": {"eV": {"ωB97M-V": -0.13, "PBE0-D3(BJ)": -0.08, "r²SCAN-D4": -0.02, "B2GP-PLYP-D3(BJ)": -0.13, "CCSD(T)": -0.11}, "agreement": "They leave its sign open, as one is within 0.05 eV of zero, and span 0.11 eV (85% of ωB97M-V's).", "of_which_eV": {"zero-point": 0.03, "spin–orbit": 0.0}}, "anion's_vertical_detachment_energy": {"eV": {"ωB97M-V": 1.16, "PBE0-D3(BJ)": 1.23, "r²SCAN-D4": 1.19, "B2GP-PLYP-D3(BJ)": 1.16, "CCSD(T)": 1.19}, "agreement": "They agree on its sign, and span 0.07 eV (6% of ωB97M-V's).", "of_which_eV": {"spin–orbit": 0.0}}, "the_extra_electron's_orbital_in_the_relaxed_anion_in_ωB97M-V": {"percent_on": {"Zr 4d": 51, "Zr 5s": 34, "beyond the free atoms' filled and partly filled shells": 9}, "rms_radius_Å": 2.0, "without_that_electron_it_is_a": "singlet"}, "notes": ["At the neutral's structure, ZrF2(OH)2⁻ isn't bound in these calculations, so no vertical affinity is given.", "In ωB97M-V the anion lies above the neutral and a free electron, so it's at best metastable.", "With its dipole of 3.3 D in ωB97M-V, the neutral may hold an electron very weakly at its own structure, farther out than these bases reach."]}, "breaking": {"a_threshold_is": "The least energy that an electron has to bring, for two parts at rest in their lowest forms. An ion can appear later than that, since no barrier or rate of breaking is calculated, and attachment happens only at the molecule's resonances, which aren't calculated either. A negative threshold means that the step gives out energy. To break a bond into neutrals or an ion pair, an electron usually has to excite the molecule first, which can take several eV more than the energy given. Only the breaks that are listed were calculated, and another, such as one within a ligand or the loss of H2 or HX, may need less.", "breaks": [{"parts": [{"species": "ZrF(OH)2", "name": "fluorodihydroxozirconium", "spins": {"ZrF(OH)2": "doublet", "ZrF(OH)2⁺": "singlet", "ZrF(OH)2⁻": "singlet"}, "in_ωB97M-V_eV": {"adiabatic ionisation energy": 6.79, "adiabatic electron affinity": 0.46}}, {"species": "F", "name": "fluorine atom", "spins": {"F": "doublet", "F⁺": "triplet", "F⁻": "singlet"}, "in_ωB97M-V_eV": {"adiabatic ionisation energy": 17.43, "adiabatic electron affinity": 3.34}}], "thresholds": [{"bond dissociation energy at 0 K": "ZrF2(OH)2 → ZrF(OH)2 + F", "eV": {"ωB97M-V": 6.7, "PBE0-D3(BJ)": 6.56, "r²SCAN-D4": 6.68, "B2GP-PLYP-D3(BJ)": 6.69, "CCSD(T)": 6.73}, "agreement": "They agree on its sign, and span 0.17 eV (3% of ωB97M-V's).", "of_which_eV": {"zero-point": -0.06, "spin–orbit": 0.0}}, {"dissociative ionisation": "e⁻ + ZrF2(OH)2 → ZrF(OH)2⁺ + F + 2 e⁻", "eV": {"ωB97M-V": 13.5, "PBE0-D3(BJ)": 13.36, "r²SCAN-D4": 13.47, "B2GP-PLYP-D3(BJ)": 13.52, "CCSD(T)": 13.58}, "agreement": "They agree on its sign, and span 0.22 eV (2% of ωB97M-V's).", "of_which_eV": {"zero-point": -0.02, "spin–orbit": 0.0}, "dissociation_energy_of_ZrF2(OH)2⁺_into_these_in_ωB97M-V_eV": 2.23}, {"dissociative ionisation": "e⁻ + ZrF2(OH)2 → ZrF(OH)2 + F⁺ + 2 e⁻", "eV": {"ωB97M-V": 24.13, "PBE0-D3(BJ)": 23.99, "r²SCAN-D4": 24.2, "B2GP-PLYP-D3(BJ)": 24.06, "CCSD(T)": 24.05}, "agreement": "They agree on its sign, and span 0.21 eV (1% of ωB97M-V's).", "of_which_eV": {"zero-point": -0.06, "spin–orbit": 0.0}, "dissociation_energy_of_ZrF2(OH)2⁺_into_these_in_ωB97M-V_eV": 12.86}, {"dissociative attachment": "e⁻ + ZrF2(OH)2 → ZrF(OH)2⁻ + F", "eV": {"ωB97M-V": 6.25, "PBE0-D3(BJ)": 6.14, "r²SCAN-D4": 6.31, "B2GP-PLYP-D3(BJ)": 6.19, "CCSD(T)": 6.12}, "agreement": "They agree on its sign, and span 0.19 eV (3% of ωB97M-V's).", "of_which_eV": {"zero-point": -0.1, "spin–orbit": 0.0}, "dissociation_energy_of_ZrF2(OH)2⁻_into_these_in_ωB97M-V_eV": 6.11}, {"dissociative attachment": "e⁻ + ZrF2(OH)2 → ZrF(OH)2 + F⁻", "eV": {"ωB97M-V": 3.37, "PBE0-D3(BJ)": 3.34, "r²SCAN-D4": 3.39, "B2GP-PLYP-D3(BJ)": 3.34, "CCSD(T)": 3.38}, "agreement": "They agree on its sign, and span 0.05 eV (1% of ωB97M-V's).", "of_which_eV": {"zero-point": -0.06, "spin–orbit": 0.0}, "dissociation_energy_of_ZrF2(OH)2⁻_into_these_in_ωB97M-V_eV": 3.24}, {"ion pair": "e⁻ + ZrF2(OH)2 → ZrF(OH)2⁺ + F⁻ + e⁻", "eV": {"ωB97M-V": 10.16, "PBE0-D3(BJ)": 10.14, "r²SCAN-D4": 10.18, "B2GP-PLYP-D3(BJ)": 10.17, "CCSD(T)": 10.24}, "agreement": "They agree on its sign, and span 0.10 eV (1% of ωB97M-V's).", "of_which_eV": {"zero-point": -0.02, "spin–orbit": 0.0}}]}, {"parts": [{"species": "ZrF2(OH)", "name": "difluoro(hydroxo)zirconium", "spins": {"ZrF2(OH)": "doublet", "ZrF2(OH)⁺": "singlet", "ZrF2(OH)⁻": "singlet"}, "in_ωB97M-V_eV": {"adiabatic ionisation energy": 7.31, "adiabatic electron affinity": 0.72}}, {"species": "OH", "name": "hydroxyl radical", "spins": {"OH": "doublet", "OH⁺": "triplet", "OH⁻": "singlet"}, "in_ωB97M-V_eV": {"adiabatic ionisation energy": 12.98, "adiabatic electron affinity": 1.7}}], "thresholds": [{"bond dissociation energy at 0 K": "ZrF2(OH)2 → ZrF2(OH) + OH", "eV": {"ωB97M-V": 5.48, "PBE0-D3(BJ)": 5.33, "r²SCAN-D4": 5.36, "B2GP-PLYP-D3(BJ)": 5.51, "CCSD(T)": 5.54}, "agreement": "They agree on its sign, and span 0.21 eV (4% of ωB97M-V's).", "of_which_eV": {"zero-point": -0.11, "spin–orbit": 0.0}}, {"dissociative ionisation": "e⁻ + ZrF2(OH)2 → ZrF2(OH)⁺ + OH + 2 e⁻", "eV": {"ωB97M-V": 12.79, "PBE0-D3(BJ)": 12.66, "r²SCAN-D4": 12.65, "B2GP-PLYP-D3(BJ)": 12.86, "CCSD(T)": 12.9}, "agreement": "They agree on its sign, and span 0.25 eV (2% of ωB97M-V's).", "of_which_eV": {"zero-point": -0.08, "spin–orbit": 0.0}, "dissociation_energy_of_ZrF2(OH)2⁺_into_these_in_ωB97M-V_eV": 1.52}, {"dissociative ionisation": "e⁻ + ZrF2(OH)2 → ZrF2(OH) + OH⁺ + 2 e⁻", "eV": {"ωB97M-V": 18.46, "PBE0-D3(BJ)": 18.29, "r²SCAN-D4": 18.35, "B2GP-PLYP-D3(BJ)": 18.44, "CCSD(T)": 18.46}, "agreement": "They agree on its sign, and span 0.17 eV (1% of ωB97M-V's).", "of_which_eV": {"zero-point": -0.15, "spin–orbit": 0.0}, "dissociation_energy_of_ZrF2(OH)2⁺_into_these_in_ωB97M-V_eV": 7.19}, {"dissociative attachment": "e⁻ + ZrF2(OH)2 → ZrF2(OH)⁻ + OH", "eV": {"ωB97M-V": 4.76, "PBE0-D3(BJ)": 4.69, "r²SCAN-D4": 4.76, "B2GP-PLYP-D3(BJ)": 4.76, "CCSD(T)": 4.69}, "agreement": "They agree on its sign, and span 0.07 eV (1% of ωB97M-V's).", "of_which_eV": {"zero-point": -0.15, "spin–orbit": 0.0}, "dissociation_energy_of_ZrF2(OH)2⁻_into_these_in_ωB97M-V_eV": 4.63}, {"dissociative attachment": "e⁻ + ZrF2(OH)2 → ZrF2(OH) + OH⁻", "eV": {"ωB97M-V": 3.78, "PBE0-D3(BJ)": 3.76, "r²SCAN-D4": 3.75, "B2GP-PLYP-D3(BJ)": 3.77, "CCSD(T)": 3.76}, "agreement": "They agree on its sign, and span 0.03 eV (1% of ωB97M-V's).", "of_which_eV": {"zero-point": -0.11, "spin–orbit": 0.0}, "dissociation_energy_of_ZrF2(OH)2⁻_into_these_in_ωB97M-V_eV": 3.65}, {"ion pair": "e⁻ + ZrF2(OH)2 → ZrF2(OH)⁺ + OH⁻ + e⁻", "eV": {"ωB97M-V": 11.09, "PBE0-D3(BJ)": 11.09, "r²SCAN-D4": 11.04, "B2GP-PLYP-D3(BJ)": 11.12, "CCSD(T)": 11.12}, "agreement": "They agree on its sign, and span 0.08 eV (1% of ωB97M-V's).", "of_which_eV": {"zero-point": -0.08, "spin–orbit": 0.0}}]}], "notes": ["In ωB97M-V the lowest dissociative ionisation here is e⁻ + ZrF2(OH)2 → ZrF2(OH)⁺ + OH + 2 e⁻, at 12.79 eV. It's the lowest in the other methods too.", "In ωB97M-V the lowest dissociative attachment here is e⁻ + ZrF2(OH)2 → ZrF(OH)2 + F⁻, at 3.37 eV. It's the lowest in the other methods too."]}, "structures": [{"species": "ZrF2(OH)2", "spin": "singlet", "in_ωB97X-D3(BJ)": {"parts": [{"part": "Zr", "count": 1, "Hirshfeld_charge_e": 0.96}, {"part": "F", "count": 2, "distances_Å": {"Zr–F": 1.918}, "Hirshfeld_charge_e": -0.29}, {"part": "OH", "count": 2, "distances_Å": {"Zr–O": 1.915}, "Hirshfeld_charge_e": -0.19}], "angles_degrees": {"F–Zr–F": [109], "F–Zr–O": [109], "O–Zr–O": [112]}, "zero_point_energy_eV": 0.783, "harmonic_wavenumbers_cm⁻¹": "163 166 172 175 177 192 221 259 301 650 654 726 737 4014 4018", "atoms_Å": "Zr 0.000 0.000 0.000; F 1.907 -0.092 -0.182; F -0.499 1.820 0.345; O -0.539 -1.090 1.479; H -0.870 -1.709 2.123; O -0.814 -0.577 -1.635; H -1.280 -0.962 -2.371"}}, {"species": "ZrF2(OH)2⁺", "spin": "doublet", "⟨S²⟩_in_ωB97M-V": 0.75, "starts_relaxed": {"by the learned potential": 28, "by DFT": 9}, "in_ωB97X-D3(BJ)": {"parts": [{"part": "Zr", "count": 1, "Hirshfeld_charge_e": 1.18, "Hirshfeld_spin": 0.01}, {"part": "F", "count": 2, "distances_Å": {"Zr–F": 1.868}, "Hirshfeld_charge_e": -0.22, "Hirshfeld_spin": 0.0}, {"part": "OH", "count": 1, "distances_Å": {"Zr–O": 2.268}, "Hirshfeld_charge_e": 0.33, "Hirshfeld_spin": 0.95}, {"part": "OH", "count": 1, "distances_Å": {"Zr–O": 1.866}, "Hirshfeld_charge_e": -0.08, "Hirshfeld_spin": 0.04}], "angles_degrees": {"F–Zr–F": [114], "F–Zr–O": [107, 110, 113, 115], "O–Zr–O": [96]}, "zero_point_energy_eV": 0.764, "harmonic_wavenumbers_cm⁻¹": "76 86 117 163 180 286 336 344 411 533 721 733 805 3646 3891", "atoms_Å": "Zr 0.000 0.000 0.000; F 1.815 0.289 -0.334; F -0.975 1.563 0.306; O -0.118 -1.369 1.804; H 0.412 -2.105 2.184; O -0.789 -1.193 -1.198; H -1.216 -1.665 -1.919"}}, {"species": "ZrF2(OH)2⁻", "spin": "doublet", "⟨S²⟩_in_ωB97M-V": 0.75, "starts_relaxed": {"by the learned potential": 28, "by DFT": 9}, "in_ωB97X-D3(BJ)": {"parts": [{"part": "Zr", "count": 1, "Hirshfeld_charge_e": 0.41, "Hirshfeld_spin": 0.89}, {"part": "F", "count": 2, "distances_Å": {"Zr–F": 1.992}, "Hirshfeld_charge_e": -0.37, "Hirshfeld_spin": 0.03}, {"part": "OH", "count": 2, "distances_Å": {"Zr–O": 2.029}, "Hirshfeld_charge_e": -0.33, "Hirshfeld_spin": 0.03}], "angles_degrees": {"F–Zr–F": [94], "F–Zr–O": [95, 96, 133, 154], "O–Zr–O": [94]}, "zero_point_energy_eV": 0.755, "harmonic_wavenumbers_cm⁻¹": "81 113 134 148 179 210 299 358 513 531 546 558 577 3920 4007", "atoms_Å": "Zr 0.000 0.000 0.000; F 1.961 -0.036 0.348; F -0.064 1.966 -0.299; O -0.486 -1.190 1.570; H -1.369 -1.565 1.558; O -1.678 -0.443 -1.038; H -1.927 -0.844 -1.866"}}], "run_times": ["ωB97X-D3(BJ) relaxations of a neutral species, with its vibrations, and its single points in four functionals and with spin–orbit coupling, and its ions at that structure, its Hartree–Fock orbitals and its dipole in small fields, in PySCF, 5 runs (1 to 7 atoms): 14 to 723 s each on 4 vCPUs (AMD EPYC).", "CCSD(T) in a quadruple-zeta basis, in PySCF, 17 runs (5 to 7 atoms): 67 to 894 s each on 16 vCPUs (AMD EPYC).", "search over the ions' shapes, conformers and spins, with the learned potential OrbMol-v2, 3 runs (5 to 7 atoms): 36 to 48 s each on 4 vCPUs (AMD EPYC).", "ωB97X-D3(BJ) relaxations of a cation, with its vibrations, and its single points in four functionals and with spin–orbit coupling, in PySCF, 5 runs (1 to 7 atoms): 10 to 1,104 s each on 4 vCPUs (AMD EPYC).", "ωB97X-D3(BJ) relaxations of an anion, with its vibrations, and its single points in four functionals and with spin–orbit coupling, in PySCF, 5 runs (1 to 7 atoms): 13 to 942 s each on 4 vCPUs (AMD EPYC, Intel Xeon).", "CCSD(T) in a quadruple-zeta basis, in PySCF, 6 runs (1 to 2 atoms): 7 to 8 s each on 4 vCPUs (AMD EPYC)."]}